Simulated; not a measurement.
{"formula": "Ag2HfF7", "space_group": "C2/c", "property": "phonon spectrum", "method": {"name": "harmonic phonons by finite displacements in r²SCAN", "program": "Our DFT code for the forces and phonopy 4.13 for the interpolation, with our own scripts for the force constants and sums", "known_error": "In our tests of r²SCAN, 11 of 136 crystals with a measured structure had an imaginary mode, and in 7 crystals whose lowest mode was at 20i to 73i cm⁻¹, VASP's lay within 9 cm⁻¹ of it."}, "notes": ["The force constants are from frozen waves at 6 distinct wavevectors, on a superlattice that is at least 12 Å across.", "The LO–TO splitting is from Born charges and ε∞ found by perturbation theory in our DFT code with PBEsol+U, on the crystal as relaxed in PBEsol+U, with a U of 5 eV on Ag, so the longitudinal modes and the highest frequency are less sure than the rest.", "The optical frequencies at Γ are without the shift of the longitudinal modes.", "The zone's boundary is listed only where a wave doubles the cell.", "The dispersion's lines are in the reciprocal axes of the conventional cell, and run from Γ up to the wave that doubles the primitive cell. A point with * is interpolated, which is least sure for the lowest branches, and can make a real mode imaginary. At ζ = 0 the longitudinal modes have their shift for that direction. A mode with * that lies below the lowest calculated one may be the interpolation's own error.", "A negative frequency is an imaginary one.", "Wavevectors q are in the reciprocal axes of the conventional cell.", "The values leave out spin–orbit coupling.", "The remaining notes are on the crystal's structure and ground state.", "r²SCAN can choose the wrong magnetic order, or give one to a crystal that really has none."], "caution": "Some of these results are doubtful; see the notes after them.", "values": {"has_imaginary_modes": true, "most_imaginary_frequency_cm-1": -19, "most_imaginary_at": "q = (1/2, 1/2, 0)", "highest_frequency_cm-1": 544, "optical_frequencies_at_gamma_cm-1": [41, 51, 55, 58, 60, 72, 78, 112, 123, 126, 128, 129, 129, 143, 151, 157, 160, 166, 171, 182, 194, 195, 196, 197, 221, 226, 237, 245, 265, 268, 275, 276, 293, 296, 298, 311, 326, 329, 344, 345, 357, 359, 359, 376, 384, 390, 391, 397, 402, 411, 427, 428, 431, 439, 445, 515, 539], "highest_longitudinal_frequency_at_gamma_cm-1": 543, "frequencies_at_zone_boundary_cm-1": {"q = (1/2, 1/2, 0)": [-19, 39, 45, 56, 58, 66, 77, 82, 84, 87, 101, 105, 108, 114, 124, 134, 135, 146, 150, 154, 168, 174, 180, 199, 202, 203, 217, 218, 226, 234, 247, 258, 262, 268, 276, 285, 296, 299, 303, 328, 332, 344, 345, 349, 349, 367, 374, 376, 401, 404, 410, 420, 423, 433, 435, 442, 450, 455, 512, 540], "q = (0, 0, 1/2)": [26, 26, 40, 40, 51, 51, 66, 66, 84, 84, 118, 118, 128, 128, 133, 133, 138, 138, 147, 147, 184, 184, 193, 193, 205, 205, 214, 214, 245, 245, 256, 256, 271, 271, 286, 286, 304, 304, 321, 321, 330, 330, 348, 348, 367, 367, 381, 381, 386, 386, 411, 411, 423, 423, 430, 430, 456, 456, 533, 533], "q = (1, 0, 0)": [30, 46, 52, 54, 54, 67, 81, 82, 84, 90, 99, 114, 116, 123, 138, 139, 151, 156, 157, 160, 162, 172, 173, 175, 188, 196, 199, 211, 234, 236, 246, 248, 259, 265, 278, 278, 282, 296, 303, 307, 326, 332, 339, 350, 352, 358, 376, 383, 385, 403, 422, 424, 426, 429, 431, 448, 450, 458, 508, 544], "q = (1/2, 1/2, 1/2)": [40, 49, 55, 56, 68, 75, 78, 79, 86, 90, 98, 106, 112, 118, 122, 129, 141, 143, 153, 159, 166, 171, 193, 194, 203, 207, 212, 217, 219, 238, 259, 261, 271, 272, 273, 278, 290, 296, 307, 314, 329, 330, 342, 350, 361, 366, 381, 387, 392, 408, 415, 416, 422, 431, 433, 436, 443, 450, 531, 532], "q = (1, 0, 1/2)": [49, 49, 50, 50, 59, 59, 82, 82, 94, 94, 104, 104, 126, 126, 132, 132, 143, 143, 170, 170, 172, 172, 180, 180, 192, 192, 201, 201, 233, 233, 244, 244, 268, 268, 279, 279, 284, 284, 305, 305, 318, 318, 347, 347, 366, 366, 376, 376, 388, 388, 419, 419, 431, 431, 437, 437, 454, 454, 533, 533]}, "dispersion_cm-1": {"(ζ, 0, 0)": {"ζ = 0": [0, 0, 0, 41, 51, 55, 58, 61, 72, 81, 112, 124, 126, 128, 129, 129, 143, 151, 158, 160, 166, 171, 182, 194, 195, 196, 197, 221, 226, 239, 245, 265, 268, 275, 276, 296, 299, 305, 311, 326, 329, 344, 350, 357, 359, 376, 381, 390, 391, 395, 402, 411, 427, 428, 428, 439, 445, 468, 515, 539], "ζ = 1/2*": [14, 26, 36, 58, 60, 63, 63, 73, 84, 87, 98, 115, 124, 126, 130, 138, 141, 147, 155, 160, 162, 173, 177, 184, 191, 201, 204, 215, 235, 240, 246, 264, 265, 272, 274, 277, 292, 300, 304, 323, 333, 335, 341, 350, 351, 359, 373, 384, 393, 402, 414, 422, 427, 427, 432, 443, 453, 458, 512, 541], "ζ = 1": [30, 46, 52, 54, 54, 67, 81, 82, 84, 90, 99, 114, 116, 123, 138, 139, 151, 156, 157, 160, 162, 172, 173, 175, 188, 196, 199, 211, 234, 236, 246, 248, 259, 265, 278, 278, 282, 296, 303, 307, 326, 332, 339, 350, 352, 358, 376, 383, 385, 403, 422, 424, 426, 429, 431, 448, 450, 458, 508, 544]}, "(0, ζ, 0)": {"ζ = 0": [0, 0, 0, 41, 51, 56, 58, 60, 72, 78, 112, 123, 126, 128, 129, 131, 143, 156, 157, 160, 166, 171, 182, 194, 196, 197, 208, 221, 237, 245, 248, 265, 275, 275, 276, 293, 296, 299, 311, 326, 331, 345, 357, 358, 359, 359, 376, 384, 391, 397, 399, 411, 427, 428, 431, 437, 439, 445, 515, 543], "ζ = 1/2*": [-20, 39, 43, 56, 59, 67, 74, 78, 82, 92, 94, 104, 107, 109, 123, 133, 143, 145, 151, 163, 167, 177, 178, 195, 204, 205, 211, 217, 229, 239, 244, 259, 263, 277, 281, 289, 291, 292, 302, 315, 326, 339, 345, 348, 358, 368, 368, 381, 397, 406, 417, 426, 427, 429, 438, 442, 444, 447, 513, 541], "ζ = 7/12*": [-22, 41, 45, 57, 63, 68, 71, 74, 81, 89, 95, 106, 111, 114, 124, 138, 145, 146, 150, 163, 165, 176, 178, 191, 202, 203, 207, 215, 227, 241, 248, 259, 260, 271, 283, 286, 289, 295, 302, 311, 324, 340, 345, 346, 356, 369, 369, 379, 395, 408, 418, 426, 427, 429, 439, 440, 447, 447, 512, 541], "ζ = 1": [30, 46, 52, 54, 54, 67, 81, 82, 84, 90, 99, 114, 116, 123, 138, 139, 151, 156, 157, 160, 162, 172, 173, 175, 188, 196, 199, 211, 234, 236, 246, 248, 259, 265, 278, 278, 282, 296, 303, 307, 326, 332, 339, 350, 352, 358, 376, 383, 385, 403, 422, 424, 426, 429, 431, 448, 450, 458, 508, 544]}, "(0, 0, ζ)": {"ζ = 0": [0, 0, 0, 41, 51, 55, 58, 72, 75, 79, 112, 123, 126, 128, 129, 129, 143, 151, 160, 166, 167, 171, 187, 194, 195, 196, 221, 226, 231, 238, 245, 265, 268, 275, 289, 296, 299, 304, 311, 326, 329, 344, 345, 357, 359, 374, 376, 384, 390, 391, 402, 411, 421, 427, 428, 439, 445, 467, 515, 539], "ζ = 1/4*": [11, 19, 39, 46, 49, 51, 54, 70, 78, 91, 100, 123, 125, 125, 127, 134, 140, 148, 151, 166, 177, 179, 189, 192, 195, 202, 217, 223, 232, 240, 258, 263, 264, 275, 286, 296, 301, 307, 308, 325, 333, 337, 347, 350, 362, 372, 376, 384, 389, 394, 399, 415, 418, 429, 429, 434, 450, 460, 523, 538], "ζ = 1/2": [26, 26, 40, 40, 51, 51, 66, 66, 84, 84, 118, 118, 128, 128, 133, 133, 138, 138, 147, 147, 184, 184, 193, 193, 205, 205, 214, 214, 245, 245, 256, 256, 271, 271, 286, 286, 304, 304, 321, 321, 330, 330, 348, 348, 367, 367, 381, 381, 386, 386, 411, 411, 423, 423, 430, 430, 456, 456, 533, 533]}}, "density_of_states": {"bin_width_cm-1": 40, "percent_of_modes": [2, 11, 9, 10, 9, 8, 9, 8, 8, 8, 10, 4, 1, 2], "percent_imaginary": 0.1}, "mean_frequency_cm-1": null, "zero_point_energy_meV_per_atom": null, "vibrational_entropy_J_per_K_mol_atoms": null, "isochoric_heat_capacity_J_per_K_mol_atoms": null}, "structure": {"cell": {"a": 11.885, "b": 6.285, "c": 7.378, "beta": 120.18}, "sites": [["Ag", "8f", 0.1643, -0.0049, 0.2274], ["Hf", "4e", 0, 0.5054, 0.25], ["F", "4e", 0, 0.884, 0.25], ["F", "8f", 0.0753, 0.3588, 0.054], ["F", "8f", 0.1214, 0.2628, 0.4203], ["F", "8f", 0.1837, 0.3696, 0.8267]], "relaxed_in": "r²SCAN", "starting_structure": "a calculated one from the Alexandria database"}, "ground_state": {"method": "r²SCAN", "program": "our DFT code", "energy_above_hull_meV_per_atom": 18, "magnetic_order": "ferromagnetic", "kind_of_order_is_decided_in_this_method": false}, "notes_on_the_results": {"notes": ["There are imaginary modes at 1 of the 6 wavevectors that were calculated. The lowest calculated mode is 19i cm⁻¹ at q = (1/2, 1/2, 0). It has 51% of its kinetic energy on Hf and 41% on F, and moves the atoms mostly along c. F moves furthest. So the crystal would probably distort at 0 K, unless zero-point motion prevents it. Heat can make such a structure stable, which harmonic phonons can't show.", "The sums over the modes don't count as values, since they need every mode to be real. With every imaginary mode, which is 0.1% of all, taken as a real one of the same size, the sums over the zone give a mean frequency of 248 cm⁻¹, a zero-point energy of 46.2 meV per atom, and at 298 K an entropy of 27.4 and a heat capacity of 21.6 J/(K·mol of atoms). The lowest gap in the spectrum runs from 474 to 508 cm⁻¹.", "The forces are those of its calculated ferromagnetic order at 0 K.", "The remaining notes are on the crystal's structure and ground state.", "The crystal's relaxation moved far from the starting structure.", "The magnetic order is undecided, since the lowest states are too close to rank with confidence.", "The gap depends on the order: in r²SCAN and on the same k-points, another state, with opposed spins and no net moment, has a gap that is 0.12 eV wider.", "Without a U, the gap in r²SCAN of a compound with moments on an open d shell can be several times too narrow."]}, "run_times": {"this_property": ["Our DFT code, r²SCAN single point, 140 runs (spin-polarised): from 30 s (20 atoms, 240 k-points) to 4.3 min (40 atoms, 120 k-points) on 16 vCPUs, summing to 4.9 h.", "Our DFT code, PBEsol+U single point, 4 runs (20 atoms, spin-polarised): from 12 s (3×3×3 k-mesh, light settings) to 13 s (36 k-points) on 4 vCPUs (AMD EPYC), summing to 50 s.", "Our DFT code, PBEsol+U single point, 2 runs (20 atoms, spin-polarised): 15 s (180 k-points) and 18 s (6×6×6 k-mesh) on 16 vCPUs (AMD EPYC).", "Our DFT code, PBEsol+U search for the lowest filling of the orbitals, 2 runs (20 atoms, 16 k-points, spin-polarised, light settings): 12 to 13 s each on 4 vCPUs (AMD EPYC).", "Our DFT code, PBEsol+U relaxation (20 atoms, 72 k-points, spin-polarised, 6 steps): 26 s on 16 vCPUs (AMD EPYC).", "Our DFT code, PBEsol+U single point with band energies, 2 runs (20 atoms, 180 k-points, spin-polarised): 15 s (bands at 10 k-points) and 34 s (bands at 157 k-points) on 16 vCPUs (AMD EPYC).", "Our DFT code, PBEsol+U DFPT permittivity and Born charges with their ground state (20 atoms, 180 k-points, further k-points of its own for the field's response, spin-polarised): 2.1 min on 16 vCPUs (AMD EPYC).", "phonopy, phonon spectrum and thermal properties from given force constants (20 atoms): 11 s on 4 vCPUs (AMD EPYC).", "phonopy, phonon density of states from given force constants (20 atoms): 6 s on 4 vCPUs (AMD EPYC).", "phonopy, phonon dispersion from given force constants (20 atoms): 2 s on 4 vCPUs (AMD EPYC).", "Together these used 79 vCPU-hours."]}}